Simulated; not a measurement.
{"formula": "SrCa3", "space_group": "Imm2", "property": "orbital make-up of the electronic states", "method": {"name": "r²SCAN, with Löwdin's projections of the states", "program": "our DFT code", "known_error": "In our tests on 61 crystals, our DFT code and VASP agreed within 0.05 eV on a centre and 1 point on a share nine times in ten, but another choice of orbitals often changes a share by 10 to 60% of itself, and typically moves a centre by 0.1 eV, or by 0.3 for an early metal's d and 0.7 for a metal's p."}, "notes": ["Our DFT code projects the states on free atoms' orbitals, made orthogonal by Löwdin's method, and our own script averages over energy, so counts and shares are approximate."], "caution": "The crystal's structure or ground state is in some doubt; see the notes after the results.", "structure": {"cell": {"a": 4.052, "b": 13.214, "c": 6.974}, "sites": [["Sr", "2a", 0, 0, 0], ["Ca", "2b", 0, 0.5, 0.0024], ["Ca", "4d", 0, 0.2455, 0.3405]], "relaxed_in": "r²SCAN", "starting_structure": "a calculated one from the Alexandria database"}, "values": {"shares_at_the_fermi_level_percent": null}, "ground_state": {"method": "r²SCAN", "program": "our DFT code", "energy_above_hull_meV_per_atom": 18, "magnetic_order": "ferrimagnetic", "kind_of_order_is_decided_in_this_method": false}, "notes_on_the_results": {"notes": ["This analysis names no shell of its elements.", "A run for this analysis departs from the ground state's: a moment differs by 0.16 μB. So one of the two isn't converged, or they are in different states. For that reason its figures, which follow, don't count as the crystal's values. States at the Fermi level, per eV and per atom of each element: Sr 4d 0.926 and Ca 3d 0.598. So the states there are 24% Sr 4d, 47% Ca 3d and 29% in other orbitals. The d shells of Sr and Ca are wide enough to take in part of their neighbours' states, so their shares can be too high. All the states, of both spins, per eV and atom: 0.955 at the Fermi level. Below it they average 0.886 over 0.3 eV and 0.781 over 1.5 eV, and above it 1.757 and 1.493. Within 1.5 eV of the Fermi level, and averaged over about 0.1 eV, that density is highest (2.24) at +0.40 eV, and stays above half of that from +0.03 to +0.78 eV. It is lowest (0.57) at the lower end of that range.", "The remaining notes are on the crystal's structure and ground state.", "The magnetic order is undecided, since a rougher run with opposed spins, which are slight within the atomic spheres, ended near or below parallel spins and wasn't followed up. DFT often gives a metal weak moments that the real one lacks, so this one's may not be real."]}, "run_times": {"this_property": ["Our DFT code, r²SCAN single point with density of states, 4 runs (4 atoms, 17×17×17 k-mesh for the density of states, spin-polarised): from 2.7 min (9×9×9 k-mesh) to 13 min (14×14×14 k-mesh) on 16 vCPUs (Intel Xeon), summing to 27 min."]}}